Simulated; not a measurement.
{"formula": "Na3N", "space_group": "Pnma", "property": "electric field gradients and quadrupole couplings", "method": {"name": "r²SCAN", "program": "dft", "known_error": "In our tests on 74 crystals, 83 quadrupole couplings of various elements lay typically 10% from the measured ones, and within 25% four times in five, though small ones can be far off."}, "notes": ["The gradients are for atoms at rest. Vzz is the tensor's principal value of largest size. A coupling is the size of eQVzz/h, for the isotope's tabulated quadrupole moment Q (Stone, IAEA, INDC(NDS)-0833, 2021). A site's number counts its element's sites in the structure's order.", "The remaining notes are on the crystal's structure and ground state.", "A real form can lie above another if it is made at high pressure or temperature. DFT can also misrank two forms, as r²SCAN puts rutile above anatase, and hcp Co above bcc."], "caution": "Some of these results are doubtful; see the notes after them.", "structure": {"cell": {"a": 6.759, "b": 7.679, "c": 5.481}, "sites": [["Na", "4c", 0.0505, 0.25, 0.1589], ["Na", "8d", 0.149, 0.0732, 0.6664], ["N", "4c", 0.3605, 0.25, 0.9668]], "relaxed_in": "r²SCAN", "starting_structure": "a calculated one from the Materials Project"}, "values": {"sites": {"Na1": {"Vzz_1e21_V_per_m2": -4.3, "asymmetry": 0.24, "Vzz_axis": "at 15° to its shortest bond (to N)", "isotope": "23Na", "quadrupole_coupling_size_MHz": 10.8, "highest_NQR_line_MHz": 5.46}, "Na2": {"Vzz_1e21_V_per_m2": 2.56, "asymmetry": 0.25, "Vzz_axis": "at 88° to its shortest bond (to N)", "isotope": "23Na", "quadrupole_coupling_size_MHz": 6.45, "highest_NQR_line_MHz": 3.26}, "N": {"Vzz_1e21_V_per_m2": -2.16, "asymmetry": 0.37, "isotope": "14N", "quadrupole_coupling_size_MHz": 1.07, "highest_NQR_line_MHz": 0.898}}}, "ground_state": {"method": "r²SCAN", "program": "dft", "energy_above_hull_meV_per_atom": 276, "magnetic_order": "none"}, "notes_on_the_results": {"notes": ["At N, a coarser mesh of k-points may change the gradient by up to a quarter, or by 0.04 × 10²¹ V/m² where it is small.", "The remaining notes are on the crystal's structure and ground state.", "The crystal's relaxation moved far from the starting structure.", "Another structure of this formula, a measured one (COD 4308277) in space group Pm-3m, lies 28 meV per atom below the crystal.", "The ground state's bands, in r²SCAN, touch or overlap only slightly, and that functional can close a real gap."]}, "run_times": {"this_property": ["r²SCAN single point with electric field gradients, 2 runs (16 atoms): 11 s (336 k-points) and 15 s (672 k-points) on 16 vCPUs (Intel Xeon)."]}}